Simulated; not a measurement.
{"formula": "Bi2FeGaO6", "space_group": "P1", "property": "band gap", "method": {"name": "HSE06, without phonons or spin–orbit coupling, but for the values that name the coupling", "program": "dft", "known_error": "In our tests on 44 magnetic insulators of 3d metals, HSE06 missed the measured gap, mostly an edge of absorption, by 0.7 eV on average, and was usually too wide."}, "notes": ["Whether the gap is direct is judged in the zone of the magnetic cell, which is twice as large as the crystal's primitive cell and folds its bands.", "Excitations within a partly filled d shell can absorb light far below this gap.", "That is with the moments along c, and is only an estimate, since a magnet's band edges may be other states in the two methods.", "The remaining notes are on the crystal's structure and ground state.", "r²SCAN+U can choose the wrong magnetic order, or give one to a crystal that really has none."], "values": {"band_gap_eV": 3.26, "gap_type": "direct", "least_direct_gap_eV": 3.26, "band_gap_with_spin_orbit_eV": 3.01, "sizes_of_the_largest_moments_within_atomic_spheres_μB": {"Fe": 3.81, "O": 0.22}}, "structure": {"cell": {"a": 3.812, "b": 5.996, "c": 6.049, "alpha": 75.39, "beta": 87.4, "gamma": 87.63}, "sites": [["Bi", "1a", 0, 0, 0], ["Bi", "1a", -0.0485, 0.5078, 0.5097], ["Fe", "1a", 0.5426, 0.5333, 0.0449], ["Ga", "1a", 0.5436, 0.0289, 0.5475], ["O", "1a", 0.0449, 0.0831, 0.6183], ["O", "1a", 0.0405, 0.6066, 0.1032], ["O", "1a", 0.5599, 0.3389, 0.3614], ["O", "1a", 0.5432, 0.8669, 0.8722], ["O", "1a", 0.5854, 0.8196, 0.3733], ["O", "1a", 0.592, 0.3549, 0.8374]], "relaxed_in": "r²SCAN+U (U = 2.5 eV on Fe)", "starting_structure": "a calculated one from the Materials Project"}, "ground_state": {"method": "r²SCAN+U", "program": "dft", "energy_above_hull_meV_per_atom": 20, "band_gap_eV": 2.55, "band_gap_with_spin_orbit_eV": 2.3, "magnetic_order": "antiferromagnetic"}, "notes_on_the_results": {"notes": ["The gap with spin–orbit coupling is HSE06's, less the 0.25 eV that the coupling takes from the gap in r²SCAN+U on this structure."]}, "run_times": {"this_property": ["HSE06 single point with band energies (20 atoms, 3×3×3 k-mesh, bands at 8 k-points, spin-polarised): 76 s on 16 vCPUs (AMD EPYC)."]}}